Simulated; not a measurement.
{"formula": "MnZrSe4", "space_group": "C2/m", "property": "plasma frequency and Fermi velocity", "method": {"name": "r²SCAN+rVV10", "program": "The DFT code and BoltzTraP2 26.3.1", "known_error": "In our tests on 28 metals, its plasma frequencies missed the measured ones by 13% in the median and were mostly too high, most of all in the magnets Fe and FeSn, at 1.7 and 2.6 times the measured."}, "notes": ["BoltzTraP2 interpolated the bands from 414 irreducible k-points. The sums over the Fermi surface are at 300 K, without spin–orbit coupling. The plasma frequency is Drude's, unscreened. All electrons are taken to have one mean free path λ, which isn't calculated. Correlations that make electrons heavier are left out.", "These are the figures of the magnetic order that is given, and can change much with that order.", "The remaining notes are on the crystal's structure and ground state.", "Without a U, r²SCAN+rVV10 can turn an insulating sulfide or selenide with moments into a metal, as r²SCAN did GaV₄S₈ in our tests, though most such metals had no gap in HSE06 either.", "r²SCAN+rVV10 can give a metal moments that are too large, or that the real one lacks, and can choose the wrong order."], "structure": {"cell": {"a": 13.603, "b": 3.686, "c": 6.288, "beta": 116.79}, "sites": [["Mn", "2a", 0, 0, 0], ["Zr", "2d", 0, 0.5, 0.5], ["Se", "4i", 0.1274, 0, 0.4416], ["Se", "4i", 0.3776, 0, 0.0262]], "relaxed_in": "r²SCAN+rVV10", "starting_structure": "a calculated one from the Alexandria database"}, "values": {"plasma_frequency_eV": 1.7, "rms_fermi_velocity_1e5_m_per_s": 3.44, "resistivity_times_mean_free_path_1e-16_ohm_m2": 60.9, "lowest_plasma_frequency_eV": 1.32, "highest_plasma_frequency_eV": 1.88, "resistivity_times_mean_free_path_along_best_axis_1e-16_ohm_m2": 51.3, "resistivity_times_mean_free_path_along_worst_axis_1e-16_ohm_m2": 95.2, "spin_polarisation_of_current_percent": 77}, "ground_state": {"method": "r²SCAN+rVV10", "program": "dft", "energy_above_hull_meV_per_atom": 81, "magnetic_order": "ferromagnetic"}, "notes_on_the_results": {"notes": ["The plasma frequency is 1.88 eV at 21° from [10−1], 1.85 along b and 1.32 at 22° from [101], with a root mean square of 1.70.", "The resistivity times λ is 51.3 × 10⁻¹⁶ Ω m² at 21° from [10−1], 51.9 along b and 95.2 at 22° from [101], with a harmonic mean of 60.9.", "The mean plasma frequency is 1.60 eV for the majority spin and 0.58 eV for the minority spin, which add in squares. In these sums the two spins have 0.18 and 0.04 states per eV and atom, with root-mean-square velocities of 3.54 and 2.89 × 10⁵ m/s. With one relaxation time, the current's spin polarisation is 77%, in favour of the majority spin."]}, "run_times": {"this_property": ["r²SCAN+rVV10 single point with band energies, 3 runs (6 atoms, 768 k-points, spin-polarised): from 22 s (bands at 146 k-points) to 29 s (bands at 414 k-points) on 16 vCPUs (AMD EPYC), summing to 79 s.", "BoltzTraP2, band interpolation and Boltzmann transport, 2 runs (6 atoms, 8 bands): 6 s (146 irreducible k-points) and 6 s (414 irreducible k-points) on 4 vCPUs (AMD EPYC).", "Together these used 22 vCPU-minutes."]}}